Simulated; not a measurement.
{"formula": "Sr4Pd4O11", "space_group": "P1", "property": "elastic stiffness", "method": {"name": "r²SCAN, from the stresses under strains of about 2% with the atoms relaxed, at 0 K", "program": "dft", "known_error": "In our tests of r²SCAN on semiconductors and insulators without moments, the bulk modulus was typically 6% from the measured one (167 crystals), and the shear modulus 4%, mostly too high (57). The strained cells have tetrahedra with Blöchl's correction."}, "notes": ["The constants are the independent ones, in Voigt's notation, with x along a and y in the plane of a and b.", "The first three moduli are a polycrystal's, as Hill's means of Reuss's and Voigt's bounds, and they give the sound speeds and the Debye temperature. The hydrostatic bulk modulus is a single crystal's, in the limit of zero pressure. The minimum conductivity is Cahill's estimate of what vibrations alone would carry in the same solid fully disordered, at high temperature, and isn't the crystal's.", "An elastically stable crystal can still have unstable vibrations."], "caution": "Some of these results are doubtful; see the notes after them.", "values": {"bulk_modulus_GPa": 134, "shear_modulus_GPa": 48.1, "young_modulus_GPa": 129, "poisson_ratio": 0.34, "elastically_stable": true, "elastic_constants_GPa": {"C11": 170, "C12": 114, "C13": 84.9, "C22": 183, "C23": 113, "C33": 261, "C44": 41.6, "C55": 48.4, "C66": 68.6, "C14": -0.9, "C15": -1.6, "C16": 21.3, "C24": 1.6, "C25": 3.2, "C26": 16.6, "C34": -10.1, "C35": -7.0, "C36": -2.5, "C45": 10.3, "C46": -4.4, "C56": 5.5}, "density_g_per_cm3": 6.38, "hydrostatic_bulk_modulus_GPa": 131, "bulk_modulus_bounds_GPa": [131, 137], "shear_modulus_bounds_GPa": [44.3, 51.9], "universal_anisotropy_index": 0.91, "bulk_over_shear_modulus": 2.79, "young_moduli_along_x_y_z_GPa": [95.6, 90.6, 182], "linear_compressibilities_along_x_y_z_per_TPa": [3.75, 2.27, 1.63], "longitudinal_sound_speed_km_per_s": 5.57, "transverse_sound_speed_km_per_s": 2.75, "mean_sound_speed_km_per_s": 3.08, "debye_temperature_K": 390, "minimum_lattice_thermal_conductivity_W_per_m_K": 1.1}, "structure": {"cell": {"a": 5.574, "b": 5.65, "c": 7.874, "alpha": 91.13, "beta": 90.2, "gamma": 90.88}, "sites": [["Sr", "1a", 0, 0, 0], ["Sr", "1a", 0.0604, 0.9851, 0.4983], ["Sr", "1a", 0.5153, 0.5332, 0.9912], ["Sr", "1a", 0.5839, 0.5085, 0.5003], ["Pd", "1a", 0.0448, 0.505, 0.2459], ["Pd", "1a", 0.0503, 0.5023, 0.7475], ["Pd", "1a", 0.5387, 0.0159, 0.2476], ["Pd", "1a", 0.5404, 0.0147, 0.749], ["O", "1a", 0.0628, 0.4261, -0.0018], ["O", "1a", 0.104, 0.5523, 0.4946], ["O", "1a", 0.2536, 0.802, 0.7921], ["O", "1a", 0.2587, 0.7962, 0.2018], ["O", "1a", 0.3453, 0.3038, 0.7132], ["O", "1a", 0.5097, 0.9415, 0.4977], ["O", "1a", 0.5531, 0.1004, 0.0017], ["O", "1a", 0.7556, 0.7174, 0.7705], ["O", "1a", 0.7668, 0.7308, 0.2331], ["O", "1a", 0.8305, 0.2275, 0.2944], ["O", "1a", 0.8369, 0.2169, 0.704]], "relaxed_in": "r²SCAN", "starting_structure": "a calculated one from the Open Quantum Materials Database"}, "ground_state": {"method": "r²SCAN", "program": "dft", "energy_above_hull_meV_per_atom": 94, "magnetic_order": "none"}, "notes_on_the_results": {"notes": ["A strain moves atoms by up to 0.13 Å, so a constant may depend on the strain's size. In one such metal, a shear constant was two fifths lower at a third of the strain, and in another it hardly changed.", "The remaining notes are on the crystal's structure and ground state.", "In r²SCAN, a gap as narrow as this crystal's is often half the real one, or less."]}, "run_times": {"this_property": ["r²SCAN relaxation in a fixed cell for the elastic constants, 27 runs (19 atoms, 880 k-points): from 56 s to 8.8 min (both of those: 8 steps) on 16 vCPUs, summing to 80 min.", "r²SCAN single point for the elastic constants (19 atoms, 880 k-points): 86 s on 16 vCPUs (Intel Xeon).", "Together these used 22 vCPU-hours."]}}